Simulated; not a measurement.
{"formula": "MnGaSe3", "space_group": "C2/m", "property": "electric field gradients and quadrupole couplings", "method": {"name": "r²SCAN+rVV10", "program": "dft", "known_error": "In our tests on 74 crystals, none a known magnet or with a U, 83 quadrupole couplings lay typically 10% from the measured ones, but small ones can be far off, and in four salts with nearly degenerate d orbitals Fe's Mössbauer splittings were mostly 1.6 to 3 times too large."}, "notes": ["The gradients are for atoms at rest. Vzz is the tensor's principal value of largest size. A coupling is the size of eQVzz/h, for the isotope's tabulated quadrupole moment Q (Stone, IAEA, INDC(NDS)-0833, 2021). A site's number counts its element's sites in the structure's order.", "The gradients are those of the magnetic state, whose order, uneven filling of the orbitals or slight distortion can give a site a gradient or an asymmetry that the structure's symmetry forbids. Where it makes a site's atoms differ, the largest is given. An NQR line leaves out the hyperfine field of that order, which would split it.", "The remaining notes are on the crystal's structure and ground state.", "r²SCAN+rVV10 can choose the wrong magnetic order, or give one to a crystal that really has none."], "caution": "The crystal's structure or ground state is in some doubt; see the notes after the results.", "values": {"sites": {"Mn": {"Vzz_1e21_V_per_m2": 3.08, "asymmetry": 0.06, "isotope": "55Mn", "quadrupole_coupling_size_MHz": 24.6, "highest_NQR_line_MHz": 7.38}, "Ga": {"Vzz_1e21_V_per_m2": 9.61, "asymmetry": 0.46, "Vzz_axis": "towards a neighbouring Se", "isotope": "69Ga", "quadrupole_coupling_size_MHz": 39.7, "highest_NQR_line_MHz": 20.6}, "Se1": {"Vzz_1e21_V_per_m2": -25.7, "asymmetry": 0.27}, "Se2": {"Vzz_1e21_V_per_m2": 10.0, "asymmetry": 0.74}, "Se3": {"Vzz_1e21_V_per_m2": 8.23, "asymmetry": 0.53}}}, "structure": {"cell": {"a": 13.051, "b": 3.671, "c": 10.048, "beta": 95.28}, "sites": [["Mn", "4i", 0.1491, 0, 0.4129], ["Ga", "4i", 0.4334, 0, 0.1969], ["Se", "4i", 0.1391, 0, 0.9196], ["Se", "4i", 0.3533, 0, 0.4199], ["Se", "4i", 0.382, 0, 0.7547]], "relaxed_in": "r²SCAN+rVV10", "starting_structure": "a calculated one from the Alexandria database"}, "ground_state": {"method": "r²SCAN+rVV10", "program": "dft", "energy_above_hull_meV_per_atom": 90, "magnetic_order": "antiferromagnetic"}, "notes_on_the_results": {"notes": ["By Löwdin's projections, Ga's p orbital along the axis of Vzz holds 0.54 electrons, and the two across it 0.62 each on average. These counts move charge from anions to cations, so they compare only between sites with like neighbours, and to about 0.03 electron. In our tests an imbalance of under 0.2 electron followed the gradient poorly.", "The remaining notes are on the crystal's structure and ground state.", "Another structure of this formula, one built by analogy with a form of GaCrSe₃, in space group Pnma, lies 56 meV per atom below the crystal.", "Calculated moments can open a gap as narrow as this crystal's in one that is really a metal, as r²SCAN's do in TaSe₂, though a real gap may also be wider."]}, "run_times": {"this_property": ["r²SCAN+rVV10 single point with electric field gradients (20 atoms, 80 k-points, spin-polarised): 50 s on 16 vCPUs (Intel Xeon).", "r²SCAN+rVV10 single point (20 atoms, 80 k-points, spin-polarised): 52 s on 16 vCPUs (Intel Xeon).", "Together these used 27 vCPU-minutes."]}}